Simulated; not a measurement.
{"formula": "Li6MoN4", "space_group": "P4_2/nmc", "property": "Bader charges", "method": {"name": "r²SCAN, with Bader's analysis of the density", "program": "our DFT code", "known_error": "In our tests on over 100 crystals, our DFT code's and VASP's mean charges of an element differed by 0.01 e in the median, and by about 0.3 e at most, in perchlorates, where our DFT code's match a calculation with all the electrons."}, "notes": ["A Bader charge is not an oxidation state: in a salt it's usually smaller, and in an alloy it also counts how the atoms share the space.", "Our own script averages the atoms' charges, and gives any maximum of the density on a bond between two like atoms of a non-metal or metalloid to those atoms.", "The remaining notes are on the crystal's structure and ground state.", "The gap in r²SCAN is typically 20 to 30% too narrow, by our tests."], "structure": {"origin_choice": 2, "cell": {"a": 6.632, "c": 4.881}, "sites": [["Li", "4d", 0.25, 0.25, 0.17], ["Li", "8f", 0.5363, 0.4637, 0.25], ["Mo", "2a", 0.75, 0.25, 0.75], ["N", "8g", 0.25, 0.5086, 0.4486]], "relaxed_in": "r²SCAN", "starting_structure": "a calculated one from the Materials Project"}, "values": {"mean_charges_e": {"Li": 0.86, "Mo": 2.13, "N": -1.83}, "mean_basin_volumes_Å3": {"Li": 3.1, "Mo": 12.1, "N": 19.2}}, "ground_state": {"method": "r²SCAN", "program": "our DFT code", "energy_above_hull_meV_per_atom": 0, "magnetic_order": "none"}, "run_times": {"this_property": ["Our DFT code, r²SCAN single point with Bader charges (22 atoms, 160 k-points): 14 s on 4 vCPUs (AMD EPYC)."]}}